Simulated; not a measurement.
{"formula": "Ca2AmSbO6", "space_group": "Pc", "property": "magnetic ordering temperature, exchange couplings and magnons", "method": {"name": "r²SCAN fit to collinear orders' energies, with a classical Monte Carlo", "program": "The DFT code and UppASD 6.0.2", "known_error": "Our tests had too few crystals with such spins to give its error."}, "notes": ["These values belong to the calculated collinear order, which may well not be the real one, and another order would have others.", "The couplings are from the energies of collinear orders, with the relaxed crystal held. 17 runs were made, in cells of up to 40 atoms. The k-meshes have 36 to 72 points.", "The Curie–Weiss temperature is much rougher than an ordering temperature, and can have the wrong sign where couplings compete.", "With the same couplings, quantum spins S would have mean-field and Curie–Weiss temperatures (S + 1)/S times as large as these classical ones.", "The remaining notes are on the crystal's structure and ground state.", "Nearly all the compounds of Am from which the hull is built are copies of like elements' compounds, so a missing competing phase is likelier than usual.", "A partly filled 5f shell has several states in r²SCAN, and a calculation can end in one that is up to 0.1 eV per atom above the lowest, with another gap and another ranking of the magnetic orders. In our tests against measurement, r²SCAN bound trivalent americium too weakly, by about 0.8 eV for each Am atom, and tetravalent by 0.4. So it can make americium divalent where it really isn't.", "The ground state's moments on americium are the spins alone, without the orbital moments that spin–orbit coupling brings. In trivalent americium, the usual kind, the orbital moment cancels the spin, so americium may really have no moment.", "r²SCAN puts the filled 5f levels of americium too high and the empty ones too low, so the real gap may be much wider than r²SCAN's, as it was by 1.5 to 2 eV in our tests of three dioxides.", "With spin–orbit coupling a gap in r²SCAN is usually too narrow, so it needn't be nearer the real one than the gap without.", "r²SCAN can choose the wrong magnetic order, or give one to a crystal that really has none."], "caution": "The crystal's structure or ground state is in some doubt; see the notes after the results.", "structure": {"cell": {"a": 5.622, "b": 5.877, "c": 9.83, "beta": 124.46}, "sites": [["Ca", "2a", 0, 0.1974, 0], ["Ca", "2a", 0.2326, 0.2471, 0.746], ["Am", "2a", 0.4664, 0.306, 0.4916], ["Sb", "2a", 0.7323, 0.2479, 0.2455], ["O", "2a", 0.0788, 0.0767, 0.2992], ["O", "2a", 0.3931, 0.4245, 0.1975], ["O", "2a", 0.4995, 0.0386, 0.6774], ["O", "2a", 0.6145, 0.3027, 0.0155], ["O", "2a", 0.8427, 0.1916, 0.4755], ["O", "2a", 0.9728, 0.4689, 0.814]], "relaxed_in": "r²SCAN", "starting_structure": "a guess, made by putting other elements into another crystal's structure, with its cell estimated from like compounds, by learned potentials and a fit to DFT's volumes"}, "values": {"curie_temperature_K": null}, "ground_state": {"method": "r²SCAN", "program": "dft", "energy_above_hull_meV_per_atom": 0, "magnetic_order": "ferromagnetic", "kind_of_order_is_decided_in_this_method": false}, "notes_on_the_results": {"notes": ["Because of the f moments of Am, none of the figures below is given as a value.", "They are fitted to E = −Σ J e·e over pairs of unit vectors, so a positive J favours parallel spins. There are 7 couplings, out to 8.1 Å, which take in those of longer bonds. Of the couplings, 1 is too small to tell from none, and taken as none. The fit misses the energies by 0.02 meV per spin, where those energies span 5.3 meV per spin. The spins are Am 6.0 μB, by the orders' net moments. Spin–orbit coupling is left out, and the functional describes the f moments of Am badly, so what follows may be far from the truth.", "The chief couplings in meV, each with the first atom's number of such neighbours: Am–Am +1.11 (2 at 5.42 Å), +1.30 (2 at 5.45 Å), +0.49 (2 at 5.62 Å), +0.20 (2 at 5.88 Å), +0.02 (2 at 6.09 Å), +0.12 (2 at 6.12 Å).", "All of one atom's couplings add up to: Am +6.48 meV.", "In the model this order is stable against every small turn, so no spiral, canting or other order lies lower.", "In a classical Monte Carlo (UppASD) it orders at 17 K, against 25 K in mean field. The Curie–Weiss temperature is +25 K for these classical spins.", "Magnons, by UppASD's linear spin-wave theory without anisotropy: their band is 3.5 meV wide, and the stiffness D of ħω = Dq² is 8.5 meV Å², the geometric mean of three principal values that run from 3.8 to 15. That is an exchange stiffness A of 0.15 pJ/m.", "The remaining notes are on the crystal's structure and ground state.", "The magnetic order is undecided, since the lowest states are too close to rank with confidence."]}, "run_times": {"this_property": ["r²SCAN single point, 17 runs (spin-polarised): from 68 s to 3.5 min (both of those: 40 atoms, 36 k-points) on 16 vCPUs, summing to 35 min.", "UppASD, classical Heisenberg Monte Carlo temperature scan with the model's ground state and spin waves (2 spins and 12 couplings per cell, supercells of some thousands of spins): 27 s on 16 vCPUs (AMD EPYC).", "Together these used 9.4 vCPU-hours."]}}